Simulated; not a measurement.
{"formula": "Ca8Al3", "space_group": "P-1", "property": "vacancy", "of": {"defect": "Al vacancy", "site": ["Al", "1h", 0.5, 0.5, 0.5], "charge": 0}, "method": {"name": "r²SCAN supercell, relaxed in a fixed cell", "program": "dft", "known_error": "In 25 pure metals the vacancy's energy was 0.3 eV from the measured one on average and up to 1.1 eV off; no alloy or metallic compound was checked, and of magnetic compounds only two oxides, whose O vacancies were 0.3 and 0.9 eV too high."}, "notes": ["It is in a ferromagnetic supercell of 66 atoms that repeats every 12.1 Å.", "In the compound the chemical potential of Al is at most its element's, and wherever it is lower, the vacancy costs less by as much.", "An element's sites are numbered in the order in which the structure lists them."], "caution": "The crystal's structure or ground state is in some doubt; see the notes after the results.", "structure": {"cell": {"a": 9.463, "b": 9.54, "c": 9.608, "alpha": 99.04, "beta": 100.94, "gamma": 119.75}, "sites": [["Ca", "2i", 0.033, 0.702, 0.1494], ["Ca", "2i", 0.0439, 0.7102, 0.7969], ["Ca", "2i", 0.1677, 0.122, 0.3901], ["Ca", "2i", 0.2018, 0.4974, 0.6107], ["Ca", "2i", 0.2742, 0.152, 0.8004], ["Ca", "2i", 0.3793, 0.4006, 0.149], ["Ca", "2i", 0.4206, 0.7687, 0.3937], ["Ca", "2i", 0.4622, 0.0612, 0.1707], ["Al", "1a", 0, 0, 0], ["Al", "1h", 0.5, 0.5, 0.5], ["Al", "2i", 0.1762, 0.8403, 0.5262], ["Al", "2i", 0.3267, 0.6623, 0.9998]], "relaxed_in": "r²SCAN", "starting_structure": "a calculated one from the Materials Project"}, "values": {"formation_energy_with_its_atom_put_in_its_element_eV": 1.39, "the_same_with_no_atom_moved_eV": 1.43, "element_as": "fcc Al (space group Fm-3m)", "change_of_net_moment_muB": -1.0}, "ground_state": {"method": "r²SCAN", "program": "dft", "energy_above_hull_meV_per_atom": 0, "magnetic_order": "ferromagnetic", "kind_of_order_is_decided_in_this_method": false}, "notes_on_the_results": {"notes": ["Of the sites that DFT relaxed, the cheapest is Al2. The energy with no atom moved is rough, since it adds the gain by relaxing as found on the relaxation's coarser k-points.", "Relaxing moves the nearest atoms: 8 Ca by between 0.11 Å inwards and 0.08 Å outwards.", "The final run's finer k-points lowered the vacancy's energy by 0.10 eV, which is included. A learned potential (PET-OMat) gave DFT its first guesses, and found no other low minimum by pushing the atoms around this vacancy. Also relaxed: Al3, 0.20 eV higher (its largest move is Ca's 0.25 Å); Al4, 0.35 eV higher (its largest move is Ca's 0.18 Å); Al1, 0.52 eV higher (its largest move is Ca's 0.13 Å). Part of that comparison is only on the relaxation's coarser k-points.", "The remaining notes are on the crystal's structure and ground state.", "The magnetic order is undecided, since a rougher run with opposed spins, which are slight within the atomic spheres, ended near or below parallel spins and wasn't followed up. DFT often gives a metal weak moments that the real one lacks, so this one's may not be real."]}, "run_times": {"this_property": ["The learned potential PET-OMat, relaxations of a supercell with a vacancy (65 atoms, 4 defect positions): 43 s on 16 vCPUs (AMD EPYC).", "r²SCAN relaxation in a fixed cell, 5 runs (12 k-points, spin-polarised): from 4.2 min (66 atoms, 4 steps) to 13 min (65 atoms, 4 steps) on 16 vCPUs, summing to 37 min.", "r²SCAN single point, 8 runs (spin-polarised): from 50 s (22 atoms, 36 k-points) to 26 min (65 atoms, 72 k-points) on 16 vCPUs (AMD EPYC), summing to 61 min.", "Together these used 26 vCPU-hours.", "Its runs, timed or not, include those on the perfect crystal, but not any shared ones behind its element's energy."]}}